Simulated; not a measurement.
{"formula": "RuZn3", "space_group": "I4/mmm", "property": "magnetic ground state among collinear orders", "method": {"name": "r²SCAN", "program": "dft", "known_error": "On metals with no moment on V to Ni or in an f shell in our tests, it told rightly whether a magnet has a net moment or is an antiferromagnet in 4 of 7, gave moments to 7 of 18 that have no magnetic order, and made weak magnets' moments several times too large."}, "notes": ["The moments are spins alone, and a site's is that within a sphere whose radius is about 0.4 of its atom's shortest bond.", "r²SCAN can give a metal moments that are too large, or that the real one lacks, and can choose the wrong order."], "caution": "Some of these results are doubtful; see the notes after them.", "values": {"magnetic_order": "antiferromagnetic", "kind_of_order_is_decided_in_this_method": true, "net_moment_μB_per_formula_unit": 0.0, "site_moments_μB": {"Ru": [0.72, -0.72]}, "list_of_orders": [{"order": "the ground state's order (spins opposed in none of the Ru–Ru pairs at 3.71 Å, all at 3.76 Å and all at 4.88 Å)", "energy_meV_per_magnetic_atom": -10.6}, {"order": "spins opposed in none of the Ru–Ru pairs at 3.71 Å, none at 3.76 Å and all at 4.88 Å", "energy_meV_per_magnetic_atom": -10.2}, {"order": "parallel spins", "energy_meV_per_magnetic_atom": 0}, {"order": "spins opposed in none of the Ru–Ru pairs at 3.71 Å, all at 3.76 Å and none at 4.88 Å", "energy_meV_per_magnetic_atom": 1.7}]}, "structure": {"cell": {"a": 3.714, "c": 15.666}, "sites": [["Ru", "4e", 0, 0, 0.1191], ["Zn", "4c", 0, 0.5, 0], ["Zn", "4d", 0, 0.5, 0.25], ["Zn", "4e", 0, 0, 0.3713]], "relaxed_in": "r²SCAN", "starting_structure": "a measured one from the Crystallography Open Database"}, "ground_state": {"method": "r²SCAN", "program": "dft", "energy_above_hull_meV_per_atom": 0}, "notes_on_the_results": {"notes": ["By their coarse meshes of k-points, the list's energies can be several meV off.", "Learned potentials relaxed some other structures of this formula and put them higher, and DFT didn't calculate them, so one may still be lower.", "Spins are parallel out to 3.71 Å, and opposed in all of the Ru–Ru pairs at 3.73 Å and in all at 4.87 Å. The spins form alternating (001) layers, 3.7 to 4.1 Å apart.", "This is the lowest state found from nine collinear starts. The list's distances and energies, per Ru, are from rougher runs with fewer k-points, on the structure relaxed from parallel spins. With the two compared states relaxed and with the full k-points, this state lies 9.6 meV per Ru below parallel spins. The list leaves out further states, from +25 up.", "The ground state leaves out spin–orbit coupling, which is strong on Ru, and can change or remove the moments, and with them the order and any gap."]}}